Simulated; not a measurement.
{"formula": "TiSnTe4", "space_group": "P2/m", "property": "one free layer's structure and bands, and the energy to peel it off the crystal", "method": {"name": "r²SCAN+rVV10", "program": "dft", "known_error": "In our tests its exfoliation energies lay within the wide scatter of measurements for three crystals and 35% under the one measurement for a fourth, and of gapless layers only graphene has been compared, whose work function it put 0.3 eV too low."}, "notes": ["The layer's values leave out spin–orbit coupling.", "The shortest contact between the crystal's layers is Te–Te.", "The layer was relaxed with about 14 Å of vacuum between its images, keeping its symmetry, and wasn't tested for distortions or unstable vibrations. Its cell is converged to about 0.3% by its stress, with any steps made between relaxations in fixed cells.", "The space group and the ground state are the bulk crystal's, as are the sizes of the errors in the later notes, though their warnings about the method hold for the layer too."], "caution": "Some of these results are doubtful; see the notes after them.", "structure": {"free_layer": {"layer_group_in_its_standard_setting": "p2/m11", "cell": {"a": 3.826, "b": 7.138, "gamma": 90.0}, "columns": ["element", "x", "y", "height_Å"], "atoms": [["Ti", 0.0, 0.0, 0.0], ["Sn", 0.5, 0.5, 0.0], ["Te", 0.0, 0.6967, -1.731], ["Te", 0.5, 0.1576, -1.693], ["Te", 0.5, 0.8424, 1.693], ["Te", 0.0, 0.3033, 1.731]], "relaxed_in": "r²SCAN+rVV10"}, "bulk_crystal": {"cell": {"a": 7.007, "b": 3.872, "c": 7.238, "beta": 110.96}, "sites": [["Ti", "1a", 0, 0, 0], ["Sn", "1f", 0, 0.5, 0.5], ["Te", "2m", 0.2601, 0, 0.7875], ["Te", "2n", 0.2529, 0.5, 0.2439]], "relaxed_in": "r²SCAN+rVV10", "starting_structure": "a calculated one from the Alexandria database"}}, "values": {"exfoliation_energy_meV_per_Å2": 19.2, "exfoliation_energy_meV_per_atom": 90, "exfoliation_energy_from_a_better_stacking_meV_per_Å2": 19.7, "layer_band_gap_eV": 0.0, "layer_states_at_fermi_level_per_eV_per_atom": 0.33, "layer_work_function_eV": 5.35, "layer_magnetic_order": "none", "layer_thickness_between_outermost_nuclei_Å": 3.46, "layer_strain_when_freed_percent": {"least": -1.4, "greatest": -1.2}, "layer_spacing_in_the_crystal_Å": 6.54, "shortest_contact_between_layers_Å": 3.66}, "ground_state": {"method": "r²SCAN+rVV10", "program": "dft", "energy_above_hull_meV_per_atom": 57, "magnetic_order": "none"}, "notes_on_the_results": {"notes": ["By an estimate from runs of rigid layers, the crystal would gain 0.4 meV/Å² by sliding its layers to another stacking."]}, "run_times": {"this_property": ["r²SCAN+rVV10 single point, 11 runs (6 atoms): from 13 s (112 k-points, spin-polarised, cell with vacuum) to 25 s (1,120 k-points) on 16 vCPUs (AMD EPYC), summing to 3.3 min.", "r²SCAN+rVV10 single point, 2 runs (6 atoms, cell with vacuum): 21 s (112 k-points) and 24 s (120 k-points) on 4 vCPUs (AMD EPYC).", "r²SCAN+rVV10 relaxation in a fixed cell, 4 runs (6 atoms, 112 k-points, cell with vacuum): from 14 s (5 steps) to 16 s (4 steps) on 16 vCPUs (AMD EPYC), summing to 58 s.", "r²SCAN+rVV10 single point with band energies (6 atoms, 120 k-points, bands at 148 k-points, cell with vacuum): 16 s on 16 vCPUs (AMD EPYC).", "Together these used 75 vCPU-minutes."]}}